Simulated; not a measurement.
{"formula": "Y5RuAg4", "space_group": "P4/mmm", "property": "Mössbauer parameters", "of": {"nucleus": "99Ru"}, "method": {"name": "r²SCAN", "program": "dft", "known_error": "In our tests its isomer shifts missed 11 measured ones by 0.06 mm/s on average, of a range of 1.9."}, "notes": ["The parameters are for atoms at rest. Velocities are for the γ ray of 89.4 keV. The coupling is eQVzz, for the excited level's tabulated quadrupole moment Q of +231 mb (Stone, IAEA, INDC(NDS)-0833, 2021).", "The isomer shift is against Ru metal, from the density at the nucleus by a straight line that is fitted to the measured shifts of 11 sites. Four of those are complex ions, which we calculated in salts of our own choice. We haven't compared this nucleus's calculated couplings with measured ones."], "caution": "Some of these results are doubtful; see the notes after them.", "structure": {"cell": {"a": 3.541, "c": 18.273}, "sites": [["Y", "1a", 0, 0, 0], ["Y", "2g", 0, 0, 0.2037], ["Y", "2g", 0, 0, 0.411], ["Ru", "1d", 0.5, 0.5, 0.5], ["Ag", "2h", 0.5, 0.5, 0.1008], ["Ag", "2h", 0.5, 0.5, 0.3059]], "relaxed_in": "r²SCAN", "starting_structure": "a calculated one from the Alexandria database"}, "values": {"sites": {"Ru": {"isomer_shift_mm_per_s": -0.15, "quadrupole_coupling_mm_per_s": 0.11, "Vzz_1e21_V_per_m2": 1.4, "asymmetry": 0, "Vzz_axis": "along c"}}}, "ground_state": {"method": "r²SCAN", "program": "dft", "energy_above_hull_meV_per_atom": 14, "magnetic_order": "none"}, "notes_on_the_results": {"notes": ["At Ru, a coarser mesh of k-points changes the quadrupole coupling by 0.01 mm/s.", "By Löwdin's projections, Ru's d orbitals hold 7.55 electrons, and dxy + dx²−y² − (dxz + dyz)/2 − dz² is −0.13, with z along the axis of Vzz. These counts move charge from anions to cations, so they compare only between sites with like neighbours, and to about 0.03 electron. A positive imbalance makes Vzz more positive, but uneven p orbitals, which aren't counted, often outweigh it."]}, "run_times": {"this_property": ["r²SCAN single point with electric field gradients, 2 runs (10 atoms): 12 s (900 k-points) and 19 s (1,734 k-points) on 16 vCPUs (AMD EPYC).", "r²SCAN single point (10 atoms, 392 k-points): 35 s on 4 vCPUs (AMD EPYC).", "Together these used 11 vCPU-minutes."]}}